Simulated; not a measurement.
{"formula": "BaTcO3", "space_group": "P6_3/mmc", "property": "dielectric response", "method": {"name": "r²SCAN finite displacements for the vibrations and the Born charges, by forces and Berry phases, and HSE06 perturbation theory for the electronic permittivity, at 0 K, in its magnetic order", "program": "dft", "known_error": "In our tests of this method on magnetic insulators in which HSE06 gave a value, most of them with a U, the electronic permittivity was typically 5% from the measured one (12 crystals, whose mean errors reached 10%), and the static one typically 7% (15, many measured at room temperature, whose mean errors reached 21%), but no tested crystal had a moment on a 4d or 5d metal."}, "notes": ["Perturbation theory here doesn't take r²SCAN with spin, so the electronic permittivity is HSE06's, on the same structure.", "The indices and the reflectance, at normal incidence, hold well below the gap and above the vibrations, and the polarisability is by Clausius and Mossotti's relation. A single permittivity is a mean over directions, and the single index and the reflectance follow from the mean electronic permittivity. The principal indices are listed lowest first, and the birefringence is their spread.", "Tensors have x along a and y in the plane of a and b, and a Born tensor is that of the atom at its site's listed position, with a row for each direction of the field. An element's sites are numbered in the structure's order.", "The listed frequencies are harmonic, at Γ and transverse, with each degenerate set given once. Stability away from Γ wasn't calculated.", "The remaining notes are on the crystal's structure and ground state.", "r²SCAN can choose the wrong magnetic order, or give one to a crystal that really has none."], "caution": "The crystal's structure or ground state is in some doubt; see the notes after the results.", "values": {"static_permittivity": 19.9, "electronic_permittivity": 6.05, "ionic_permittivity": 13.8, "refractive_index": 2.46, "principal_refractive_indices": [2.396, 2.396, 2.583], "birefringence": 0.187, "reflectance_below_the_gap": 0.178, "electronic_polarisability_Å3_per_formula_unit": 10.2, "static_permittivity_tensor": [[18.1, 0, 0], [0, 18.1, 0], [0, 0, 23.3]], "electronic_permittivity_tensor": [[5.74, 0, 0], [0, 5.74, 0], [0, 0, 6.67]], "born_charges_e": [{"site": "Ba1", "mean": 2.79, "tensor": [[2.8, 0, 0], [0, 2.8, 0], [0, 0, 2.76]]}, {"site": "Ba2", "mean": 3.02, "tensor": [[3.09, 0, 0], [0, 3.09, 0], [0, 0, 2.87]]}, {"site": "Tc1", "mean": 6.18, "tensor": [[6.16, 0, 0], [0, 6.16, 0], [0, 0, 6.21]]}, {"site": "Tc2", "mean": 4.95, "tensor": [[4.47, 0, 0], [0, 4.47, 0], [0, 0, 5.92]]}, {"site": "O1", "mean": -2.45, "tensor": [[-1.47, 0, 0], [0, -2.91, 0], [0, 0, -2.97]]}, {"site": "O2", "mean": -2.92, "tensor": [[-1.54, 0, 0], [0, -4.29, -1.77], [0, -2.09, -2.94]]}], "infrared_active_frequencies_cm-1": [97, 109, 117, 133, 215, 257, 288, 334, 335, 353, 446, 523, 595, 630], "permittivity_that_each_adds": [0.56, 0.06, 1.46, 3.78, 0.02, 0.0, 0.11, 0.36, 1.81, 1.21, 1.43, 2.39, 0.35, 0.29], "other_optical_frequencies_cm-1": [66, 71, 92, 94, 95, 100, 112, 117, 126, 134, 135, 155, 156, 165, 177, 186, 191, 222, 255, 256, 263, 267, 288, 295, 310, 326, 344, 357, 358, 367, 380, 385, 423, 426, 548, 550, 570, 614, 617, 635, 641, 702, 734, 739], "highest_polar_longitudinal_frequency_cm-1": 731}, "structure": {"cell": {"a": 5.773, "c": 14.093}, "sites": [["Ba", "2b", 0, 0, 0.25], ["Ba", "4f", "1/3", "2/3", 0.0921], ["Tc", "2a", 0, 0, 0], ["Tc", "4f", "1/3", "2/3", 0.6583], ["O", "6h", 0.5109, 0.0218, 0.25], ["O", "12k", 0.1654, 0.3308, 0.5807]], "relaxed_in": "r²SCAN", "starting_structure": "a calculated one from the Materials Project"}, "ground_state": {"method": "r²SCAN", "program": "dft", "energy_above_hull_meV_per_atom": 0, "magnetic_order": "antiferromagnetic"}, "notes_on_the_results": {"notes": ["Of the 13.8 that the ions add to the mean permittivity, 3.78 comes from the vibration at 133 cm⁻¹ (kinetic energy 54% Ba, 30% Tc and 16% O), 2.39 from that at 523 cm⁻¹ (83% O and 17% Tc) and 1.81 from that at 335 cm⁻¹ (72% O and 28% Tc). The lowest vibration that adds 0.1 or more is at 97 cm⁻¹ (87% Ba), and adds 0.56. The polar vibrations' mean frequency, weighted by what each adds and taken over inverse squares, is 179 cm⁻¹.", "The lowest optical vibration's kinetic energy is 54% Ba, 29% Tc and 17% O, and the highest one's 98% O.", "The structure's symmetry forbids piezoelectricity.", "For comparison, the crystal was relaxed again and calculated wholly in PBEsol, with a U of 3.5 eV on Tc. Its volume there is 0.9% smaller. Its gap on the k-mesh is then 2.25 eV. That gives a mean electronic permittivity of 6.73 and a static one of 21.3, with the lowest vibration at 60 cm⁻¹. That relaxation, and any run in PBEsol with phonons or Berry phases, count in this record's times, but not in its values.", "The remaining notes are on the crystal's structure and ground state.", "Without a U, the gap in r²SCAN of a compound with moments on an open d shell can be several times too narrow."]}, "run_times": {"this_property": ["r²SCAN finite-difference Γ-point phonons with their ground state (30 atoms, 50 k-points, spin-polarised): 11 min on 16 vCPUs (Intel Xeon).", "r²SCAN single point with Berry-phase polarisation, 15 runs (30 atoms, 50 k-points, spin-polarised): 15 to 52 s each on 16 vCPUs (Intel Xeon), summing to 8.3 min.", "HSE06 single point (30 atoms, 18 k-points, spin-polarised): 77 s on 16 vCPUs (Intel Xeon).", "HSE06 DFPT permittivity and Born charges with their ground state (30 atoms, 18 k-points, further k-points of its own for the field's response, spin-polarised): 13 min on 32 vCPUs (Intel Xeon).", "PBEsol+U single point (30 atoms, 32 k-points, spin-polarised): 21 s on 4 vCPUs (AMD EPYC).", "PBEsol+U single point (30 atoms, 147 k-points, spin-polarised): 22 s on 16 vCPUs (AMD EPYC).", "PBEsol+U relaxation (30 atoms, 32 k-points, spin-polarised, 5 steps): 15 s on 16 vCPUs (AMD EPYC).", "PBEsol+U single point with band energies, 4 runs (30 atoms, 147 k-points, spin-polarised): from 19 s (bands at 10 k-points) to 47 s (bands at 66 k-points) on 16 vCPUs (AMD EPYC), summing to 2.2 min.", "PBEsol+U DFPT Γ-point phonons, permittivity and Born charges with their ground state (30 atoms, 50 k-points, further k-points of its own for the field's response, spin-polarised): 5.2 min on 16 vCPUs (Intel Xeon).", "Together these used 15 vCPU-hours."]}}